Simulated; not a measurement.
{"formula": "Ca2SiSe4", "space_group": "P2_1/m", "property": "spin–orbit splittings at the band edges", "method": {"name": "r²SCAN with spin–orbit coupling", "program": "dft", "known_error": "In our tests on 11 semiconductors with no atom heavier than tellurium, r²SCAN's split-off energies were typically 5% under the measured ones (in Carrier and Wei, arXiv:cond-mat/0403409), while its gaps are usually too narrow, and its spin splittings have had only one test against measurement (Sakano et al., arXiv:1205.3005)."}, "notes": ["The bands, and so the gap, were made self-consistent with spin–orbit coupling, with no atom moved.", "The crystal has an inversion, which with time reversal keeps every level twofold, so no band's spins are split.", "Coordinates of k are in the reciprocal axes of the conventional cell.", "The remaining notes are on the crystal's structure and ground state.", "The gap in r²SCAN+rVV10 is typically 20 to 30% too narrow, by our tests."], "caution": "The crystal's structure or ground state is in some doubt; see the notes after the results.", "structure": {"cell": {"a": 6.718, "b": 6.89, "c": 7.949, "beta": 107.34}, "sites": [["Ca", "2e", 0.2286, 0.25, 0.0568], ["Ca", "2e", 0.2432, 0.25, 0.5605], ["Si", "2e", 0.7641, 0.25, 0.1929], ["Se", "2e", 0.5764, 0.25, 0.3854], ["Se", "2e", 0.5821, 0.25, 0.9057], ["Se", "4f", 0.0068, 0.0015, 0.747]], "relaxed_in": "r²SCAN+rVV10", "starting_structure": "a calculated one from the Alexandria database"}, "values": {"r²SCAN_gap_without_the_coupling_eV": 2.29, "r²SCAN_gap_with_the_coupling_eV": 2.26, "valence_top_at": "Γ", "conduction_bottom_at": "zone-boundary point k = (0.5, 0, 0)", "valence_spin_splitting_meV": 0, "valence_spin_splitting_coefficient_α_eV_Å": 0, "conduction_spin_splitting_meV": 0, "conduction_spin_splitting_coefficient_α_eV_Å": 0}, "ground_state": {"method": "r²SCAN+rVV10", "program": "dft", "energy_above_hull_meV_per_atom": 50, "magnetic_order": "none"}, "notes_on_the_results": {"notes": ["Without the coupling, the conduction edge at the zone-boundary point k = (0.5, 0, 0) has three levels within 192 meV. With it, the second pair of levels there lies 183 meV higher than the first, and the third 194 meV higher. The closest fit to one threefold level has a split-off energy of 6.5 meV. That doesn't count as a value, since unrelated levels can fit so small an energy by chance.", "Without the coupling, the valence edge isn't a threefold level that lies clear of the other bands, so it gets no split-off energy.", "The remaining notes are on the crystal's structure and ground state.", "Another structure of this formula, one from the Materials Project in space group Pnma, lies 41 meV per atom below the crystal."]}, "run_times": {"this_property": ["r²SCAN single point (14 atoms, 24 k-points): 8 s on 4 vCPUs (AMD EPYC).", "r²SCAN single point (14 atoms, 120 k-points): 6 s on 16 vCPUs (AMD EPYC).", "r²SCAN single point with band energies (14 atoms, 24 k-points, bands at 87 k-points): 23 s on 16 vCPUs (Intel Xeon).", "r²SCAN single point with band energies (14 atoms, 24 k-points, bands at 32 k-points): 13 s on 4 vCPUs (AMD EPYC).", "r²SCAN+SOC single point with band energies (14 atoms, 24 k-points, with a search for the band edges over many further k-points): 28 s on 16 vCPUs (Intel Xeon).", "Together these used 17 vCPU-minutes."]}}